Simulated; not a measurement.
{"formula": "Sr2Ag3AlSn4", "space_group": "P-4m2", "property": "electron–phonon coupling and superconductivity", "method": {"name": "An attempt at harmonic phonons and their coupling to the electrons by linear response in r²SCAN, without spin–orbit coupling", "program": "dft", "known_error": "In our tests, several metals that have been made had an imaginary phonon in PBEsol, and of the 48 that didn't, three had one in r²SCAN."}, "structure": {"cell": {"a": 4.541, "c": 12.246}, "sites": [["Sr", "2g", 0, 0.5, 0.2497], ["Ag", "1a", 0, 0, 0], ["Ag", "2g", 0, 0.5, 0.6431], ["Al", "1b", 0.5, 0.5, 0], ["Sn", "1c", 0.5, 0.5, 0.5], ["Sn", "1d", 0, 0, 0.5], ["Sn", "2g", 0, 0.5, 0.8647]], "relaxed_in": "r²SCAN", "starting_structure": "a calculated one from the Alexandria database"}, "values": {"electron_phonon_coupling_lambda": null, "superconducting_temperature_K": null}, "ground_state": {"method": "r²SCAN", "program": "dft", "energy_above_hull_meV_per_atom": 4, "magnetic_order": "none"}, "notes_on_the_results": {"notes": ["No value is given. Its phonons are real at the calculated wavevectors but come out imaginary between them, as they do in a crystal that is nearly unstable, or on a mesh that is too coarse. One such is 1.7i meV, which may be a real instability or the interpolation's fault. There were 2 runs, in which the phonons' mesh, the k-points and the Fermi surface's mesh stood for supercells of the following widths. At 12, 37 and 98 Å, a calculated phonon was imaginary, at 0.6i meV. At 12, 49 and 98 Å, some phonons came out imaginary between the calculated wavevectors. No larger mesh was tried, by our limits on a calculation's memory and time."]}, "run_times": {"this_property": ["r²SCAN single point, 2 runs (10 atoms): 17 s (36 k-points) and 50 s (384 k-points) on 4 vCPUs (Intel Xeon).", "r²SCAN relaxation (10 atoms, 144 k-points, 2 steps): 37 s on 4 vCPUs (Intel Xeon).", "r²SCAN DFPT electron–phonon coupling with its ground state, Boltzmann resistivity and Eliashberg equations, completed despite an imaginary phonon, 2 runs (10 atoms, 9-point q-mesh, 4,608-point fine k- and q-mesh): 18 min (243 k-points) and 23 min (576 k-points) on 60 vCPUs (Intel Xeon).", "Together these used 42 vCPU-hours."]}}